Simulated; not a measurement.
{"formula": "SrHg2CdF8", "space_group": "I-4m2", "property": "effective masses", "method": {"name": "r²SCAN without spin–orbit coupling or phonons, as the bare bands' conductivity masses, averaged over each edge's carriers at 300 K", "program": "The DFT code and BoltzTraP2 26.3.1", "known_error": "We have no test on bands as narrow as its holes', whose masses depend strongly on the functional, and whose real carriers often hop as small polarons, while in our tests the electrons' masses of 12 semiconductors were 8% off HSE06's."}, "notes": ["A carrier's mass is the harmonic mean over directions.", "The distance to the next band is the least at one k-point, among the states within 0.1 eV of the edge.", "Spin–orbit coupling on its heavy atoms can change the masses markedly.", "The remaining notes are on the crystal's structure and ground state.", "The gap of a halide in r²SCAN is typically 25 to 35% too narrow, by our tests.", "With spin–orbit coupling a gap in r²SCAN is usually too narrow, so it needn't be nearer the real one than the gap without."], "structure": {"cell": {"a": 5.567, "c": 11.148}, "sites": [["Sr", "2a", 0, 0, 0], ["Hg", "2b", 0, 0, 0.5], ["Hg", "2c", 0, 0.5, 0.25], ["Cd", "2d", 0, 0.5, 0.75], ["F", "16j", 0.2415, 0.25, 0.629]], "relaxed_in": "r²SCAN", "starting_structure": "a calculated one from the Alexandria database"}, "values": {"electron_mass_mₑ": 0.46, "electron_density_of_states_mass_mₑ": 0.45, "effective_density_of_conduction_states_at_300_K_per_cm3": 7.6e+18, "conduction_bottom_at": "Γ", "distance_to_the_next_conduction_band_eV": 2.99, "hole_mass_mₑ": 5.4, "hole_masses_by_direction_mₑ": {"in the ab plane": 4.8, "along c": 7.2}, "hole_density_of_states_mass_mₑ": 5.4, "effective_density_of_valence_states_at_300_K_per_cm3": 3.2e+20, "valence_top_at": "Γ", "distance_to_the_next_valence_band_eV": 0.07}, "ground_state": {"method": "r²SCAN", "program": "dft", "energy_above_hull_meV_per_atom": 11, "magnetic_order": "none"}, "run_times": {"this_property": ["r²SCAN single point with band energies, 3 runs (12 atoms, 75 k-points): from 14 s (bands at 38 k-points) to 17 s (bands at 90 k-points) on 4 vCPUs (AMD EPYC), summing to 46 s.", "r²SCAN single point with band energies, 3 runs (12 atoms, 75 k-points): from 8 s (bands at 320 k-points) to 31 s (bands at 168 k-points) on 16 vCPUs, summing to 65 s.", "BoltzTraP2, band interpolation and Boltzmann transport (12 atoms, 7 bands, 289 irreducible k-points): 15 s on 4 vCPUs (Intel Xeon).", "Together these used 21 vCPU-minutes."]}}